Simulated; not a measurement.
{"formula": "AgSO4·H2O", "space_group": "P-1", "property": "magnetic ground state among collinear orders", "method": {"name": "r²SCAN", "program": "dft", "known_error": "On insulators without a U in our tests, it told rightly whether a magnet has a net moment or is an antiferromagnet in 124 of 135, missed measured ordered moments by 0.4 μB on average, and gave an order to 9 of 22 that really have none. Its competing phases and elements may have used one too. Put on one zero, their energies agreed within 0.13 meV per atom in nine of ten, but about one magnetic run in fifty ended in another state."}, "notes": ["The moments are spins alone, and a site's is that within a sphere whose radius is about 0.4 of its atom's shortest bond.", "A label such as Ag1 counts that element's sites, in the structure's order."], "caution": "Some of these results are doubtful; see the notes after them.", "values": {"magnetic_order": "antiferromagnetic", "kind_of_order_is_decided_in_this_method": true, "net_moment_μB_per_formula_unit": 0.0, "site_moments_μB": {"Ag1": [0.48, -0.48], "Ag2": [0.5, -0.5], "O1": [0.05, -0.05], "O3": [0.05, -0.05], "O4": [0.07, -0.07], "O5": [0.08, -0.08]}, "list_of_orders": [{"order": "the ground state's order (spins opposed in none of the Ag1–Ag2 pairs at 4.11 Å, all of the Ag1–Ag1 pairs at 5.14 Å and none at 5.41 Å)", "energy_meV_per_magnetic_atom": -3.6}, {"order": "spins opposed in none of the Ag1–Ag2 pairs at 4.11 Å, all of the Ag1–Ag1 pairs at 5.14 Å and all at 5.41 Å", "energy_meV_per_magnetic_atom": -3.4}, {"order": "spins opposed in all of the Ag1–Ag2 pairs at 4.11 Å, none of the Ag1–Ag1 pairs at 5.14 Å and all at 5.41 Å", "energy_meV_per_magnetic_atom": -3.2}, {"order": "parallel spins", "energy_meV_per_magnetic_atom": 0}]}, "structure": {"cell": {"a": 5.141, "b": 5.402, "c": 7.912, "alpha": 106.43, "beta": 105.08, "gamma": 92.77}, "sites": [["Ag", "1a", 0, 0, 0], ["Ag", "1f", 0.5, 0, 0.5], ["H", "2i", 0.0048, 0.2592, 0.6795], ["H", "2i", 0.2035, 0.6201, 0.2207], ["S", "2i", 0.3826, 0.6801, 0.7664], ["O", "2i", 0.1455, 0.7886, 0.275], ["O", "2i", 0.2695, 0.4261, 0.631], ["O", "2i", 0.2762, 0.7226, 0.9282], ["O", "2i", 0.3149, 0.3171, 0.1724], ["O", "2i", 0.3177, 0.8994, 0.6904]], "relaxed_in": "r²SCAN", "starting_structure": "a calculated one from the Open Quantum Materials Database"}, "ground_state": {"method": "r²SCAN", "program": "dft", "energy_above_hull_meV_per_atom": 0}, "notes_on_the_results": {"notes": ["By their coarse meshes of k-points, the list's energies can be several meV off.", "Spins are parallel out to 4.12 Å, and opposed in all of the Ag1–Ag1 pairs at 5.14 Å and in all of the Ag2–Ag2 pairs at 5.14 Å. The spins form alternating (1 0 −1) layers, 4.8 Å apart.", "This is the lowest state found from 13 collinear starts. The list's distances and energies, per Ag, are from rougher runs with fewer k-points, on the structure relaxed from parallel spins. With the two compared states relaxed and with the full k-points, this state lies 4.1 meV per Ag below parallel spins. The list leaves out further states, from −2.7 up.", "Without a U, the gap in r²SCAN of a compound with moments on an open d shell can be several times too narrow."]}}